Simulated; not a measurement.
{"formula": "Ag2CdSiSe2S2", "space_group": "C2", "property": "surface energy and band edges", "of": {"face": "(0 0 1)", "terminations": ["half a plane of Cd, with Se at 0.85 Å beneath it as cut", "half a plane of Cd, with Se at 0.85 Å beneath it as cut"]}, "method": {"name": "r²SCAN on a slab, with HSE06 for the band edges that are marked so", "program": "dft", "known_error": "In our tests on ten faces, ionisation energies were on average 0.4 eV off in HSE06 and 0.8 in r²SCAN, and up to 1.1 and 1.7 too low (MgO), and seven faces' affinities 0.3 and 0.4 eV off on average, and up to 0.9 and 1.2; the surface energy is untested."}, "notes": ["The cut leaves half of one plane on each side, and a face that ends in a whole plane can have very different values.", "The cut breaks 5.4 Ag–Se (2.67 Å), 2.7 Cd–S (2.59 Å) and 2.7 Cd–Se (2.67 Å) bonds per nm², for the two new faces together.", "The slab's two sides end in the same planes, but their atoms may lie differently, so its energy and stress are their means, and any pair of numbers has one for each.", "The slab is bare and stoichiometric. A learned potential (PET-OMat) chose its cut and starting positions, from which r²SCAN relaxed it, with its middle held. A reconstruction may have been missed.", "The remaining notes are on the crystal's structure and ground state.", "r²SCAN puts Cu's and Ag's filled d levels too high, so such a compound's gap is typically 0.6 to 1.1 eV too narrow, and can close."], "caution": "Some of these results are doubtful; see the notes after them.", "values": {"mean_surface_energy_J_per_m2": 0.41, "ionisation_energy_eV": [5.56, 5.53], "electron_affinity_eV": [4.46, 4.43], "ionisation_energy_hse06_eV": [5.98, 5.94], "electron_affinity_hse06_eV": [4.27, 4.22], "mean_tensile_surface_stress_averaged_over_directions_N_per_m": 0.0, "outer_atoms_move_out_from_slab_middle_A": [{"Cd": -1.45}, {"Cd": -1.34}]}, "structure": {"cell": {"a": 13.061, "b": 5.675, "c": 5.685, "beta": 115.06}, "sites": [["Ag", "4c", 0.2498, 0, 0.2875], ["Cd", "2a", 0, 0.5184, 0], ["Si", "2b", 0, 0.0255, 0.5], ["Se", "4c", 0.1207, 0.7959, 0.8344], ["S", "4c", 0.1065, 0.2337, 0.3819]], "relaxed_in": "r²SCAN", "starting_structure": "a calculated one from the Open Quantum Materials Database", "slab": {"atoms": 64, "thickness_A": 20.6, "surface_cell": {"a": 7.12, "b": 10.73, "gamma": 76.0}}}, "ground_state": {"method": "r²SCAN", "program": "dft", "energy_above_hull_meV_per_atom": 33, "magnetic_order": "none"}, "notes_on_the_results": {"notes": ["Relaxing moves Cd atoms by up to 1.6 Å, so the values are of a face that has rearranged, and may no longer end as it was cut.", "Another cut of this face gives 0.46 J/m²."]}, "run_times": {"this_property": ["The learned potential PET-OMat, first guess at the structure, which DFT may not use (8 atoms): 6 s on 4 vCPUs (AMD EPYC).", "The learned potential PET-OMat, screening and relaxations of candidate slabs, 3 runs (at most 128 atoms): from 76 s (1 face) to 6.5 min (15 faces) on 16 vCPUs, summing to 9.3 min.", "r²SCAN relaxation in a fixed cell (24 atoms, 9 k-points, cell with vacuum, 5 steps): 47 s on 4 vCPUs (Intel Xeon Platinum 8488C).", "r²SCAN relaxation in a fixed cell, 9 runs (cell with vacuum): from 33 s (32 atoms, 9 k-points, 5 steps) to 3.6 min (64 atoms, 6 k-points, 10 steps) on 16 vCPUs (Intel Xeon), summing to 16 min.", "r²SCAN single point, 7 runs: from 23 s (16 atoms, 30 k-points) to 60 s (48 atoms, 3 k-points, cell with vacuum) on 4 vCPUs (Intel Xeon), summing to 4.1 min.", "r²SCAN single point, 19 runs: from 15 s (48 atoms, 4 k-points, cell with vacuum) to 3.7 min (64 atoms, 40 k-points, cell with vacuum) on 16 vCPUs (Intel Xeon), summing to 24 min.", "r²SCAN single point with band energies, 5 runs (cell with vacuum): from 1.7 min (32 atoms, 16 k-points, bands at 28 k-points) to 4.2 min (64 atoms, 8 k-points, bands at 18 k-points) on 16 vCPUs (Intel Xeon), summing to 12 min.", "r²SCAN single point with band energies, 2 runs (8 atoms, bands at 1 k-point): 11 s (48 k-points) and 14 s (75 k-points) on 4 vCPUs (Intel Xeon).", "HSE06 single point with band energies (8 atoms, 75 k-points, bands at 2 k-points): 58 s on 16 vCPUs (Intel Xeon).", "HSE06 single point, 4 runs (cell with vacuum): from 67 s (24 atoms, 9 k-points) to 1.9 min (48 atoms, 4 k-points) on 16 vCPUs (Intel Xeon), summing to 6.7 min.", "Together these used 19 vCPU-hours.", "These runs were for 5 cuts of its faces together."]}}